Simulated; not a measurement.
{"formula": "ScZr2Au3", "space_group": "Cmmm", "property": "orbital make-up of the electronic states", "method": {"name": "r²SCAN, with Löwdin's projections of the states", "program": "our DFT code", "known_error": "In our tests on 61 crystals, our DFT code and VASP agreed within 0.05 eV on a centre and 1 point on a share nine times in ten, but another choice of orbitals often changes a share by 10 to 60% of itself, and typically moves a centre by 0.1 eV, or by 0.3 for an early metal's d and 0.7 for a metal's p."}, "notes": ["Our DFT code projects the states on free atoms' orbitals, made orthogonal by Löwdin's method, and our own script averages over energy, so counts and shares are approximate.", "A shell's centre is the mean energy of the middle 80% of its filled states, over all its element's atoms, and its marks are the means around their 10% and 90% points. Its count includes its share of the bonds, so a formally empty shell has one too.", "Energies are from the Fermi level, and states are counted down to −12 eV, or −17 for Sc 3d and Zr 4d. A shell may have gaps between its marks, so its centre is a mean and needn't be a level. Weight in a distant band can pull a mark far out, and the centre too.", "Densities of states are of both spins, and are converged to about 5%, except beside narrow peaks and in dips. Those at the Fermi level are averaged over about 0.1 eV, so beside a steep edge they take in its tail.", "The rest of the states lies in shells that aren't named, such as most elements' outer s, or in no orbital, as between the atoms. Most metals' empty p shells aren't projected on, so their neighbours' counts and shares take in part of that weight.", "The d shell of Sc is wide enough to take in part of the neighbours' states, so its weight in the filled states and at the Fermi level can be too high.", "These states are calculated without spin–orbit coupling, which would split Au 5d.", "The remaining notes are on the crystal's structure and ground state.", "r²SCAN can give a metal moments that are too large, or that the real one lacks, and can choose the wrong order."], "caution": "The crystal's structure or ground state is in some doubt; see the notes after the results.", "values": {"filled_shells": {"Sc 3d": {"electrons_per_atom": 1.8, "centre_eV": -2.52, "lower_mark_eV": -6.0, "upper_mark_eV": -0.3}, "Zr 4d": {"electrons_per_atom": 3.1, "centre_eV": -2.26, "lower_mark_eV": -6.0, "upper_mark_eV": -0.3}, "Au 5d": {"electrons_per_atom": 9.5, "centre_eV": -5.26, "lower_mark_eV": -6.2, "upper_mark_eV": -4.0}}, "states_at_the_fermi_level_per_eV_per_atom": 0.63, "mean_states_per_eV_per_atom_in_ranges_from_the_fermi_level": {"−1.5 to 0 eV": 0.71, "−0.3 to 0 eV": 0.65, "0 to 0.3 eV": 0.75, "0 to 1.5 eV": 0.94}, "shares_at_the_fermi_level_percent": {"Zr 4d": 51, "Sc 3d": 19, "Au 5d": 8, "the rest": 22}, "states_at_the_fermi_level_per_eV_per_atom_of_its_element": {"Sc 3d": 0.73, "Zr 4d": 0.97, "Au 5d": 0.096}}, "structure": {"cell": {"a": 4.815, "b": 14.383, "c": 6.88}, "sites": [["Sc", "4i", 0, 0.3299, 0], ["Zr", "2a", 0, 0, 0], ["Zr", "2d", 0, 0, 0.5], ["Zr", "4j", 0, 0.3515, 0.5], ["Au", "4l", 0, 0.5, 0.2132], ["Au", "8n", 0, 0.1805, 0.2658]], "relaxed_in": "r²SCAN", "starting_structure": "a calculated one from the Alexandria database"}, "ground_state": {"method": "r²SCAN", "program": "our DFT code", "energy_above_hull_meV_per_atom": 55, "magnetic_order": "ferromagnetic", "kind_of_order_is_decided_in_this_method": false}, "notes_on_the_results": {"notes": ["Within 1.5 eV of the Fermi level the density of states, per eV and atom and averaged over about 0.1 eV, is highest (1.13) at +1.30 eV. Within 1.5 eV of the Fermi level it is lowest (0.50) at the lower end of that range.", "The remaining notes are on the crystal's structure and ground state.", "The magnetic order is undecided, since the lowest states are too close to rank with confidence."]}, "run_times": {"this_property": ["Our DFT code, r²SCAN single point with density of states (12 atoms, 320 k-points, 2,250-point k-mesh for the density of states, spin-polarised): 3.8 min on 16 vCPUs (Intel Xeon)."]}}